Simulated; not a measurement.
{"formula": "La4Se7S", "space_group": "P1", "property": "band gap", "method": {"name": "HSE06, without phonons or spin–orbit coupling, but for the values that name the coupling", "program": "dft"}, "notes": ["Coordinates of k are in the reciprocal axes of the conventional cell."], "structure": {"cell": {"a": 4.236, "b": 8.482, "c": 8.53, "alpha": 89.85, "beta": 89.99, "gamma": 89.98}, "sites": [["La", "1a", 0, 0, 0], ["La", "1a", 0.0504, 0.5001, 0.9901], ["La", "1a", 0.4929, 0.2509, 0.5527], ["La", "1a", 0.5628, 0.7401, 0.5527], ["Se", "1a", 0.0188, 0.9987, 0.6403], ["Se", "1a", 0.1042, 0.7542, 0.2766], ["Se", "1a", 0.459, 0.9887, 0.2742], ["Se", "1a", 0.5191, 0.2483, 0.9088], ["Se", "1a", 0.5349, 0.7473, 0.9086], ["Se", "1a", 0.5988, 0.49, 0.2709], ["Se", "1a", 0.9531, 0.2584, 0.277], ["S", "1a", 0.0377, 0.499, 0.6393]], "relaxed_in": "r²SCAN+rVV10", "starting_structure": "a calculated one from the Materials Project"}, "values": {"band_gap_eV": 0.55, "gap_type": "indirect", "valence_top_at": "zone-boundary point k = (0.5, 0.5, 0.5)", "conduction_bottom_at": "Γ", "least_direct_gap_eV": 1.29, "least_direct_gap_at": "Γ", "band_gap_with_spin_orbit_eV": 0.54}, "ground_state": {"method": "r²SCAN+rVV10", "program": "dft", "energy_above_hull_meV_per_atom": 4, "band_gap_eV": 0.32, "magnetic_order": "none"}, "notes_on_the_results": {"notes": ["The gap with spin–orbit coupling is HSE06's, less the 0.01 eV that the coupling takes from the gap in r²SCAN on this structure."], "on_the_method": {"known_error": "In our tests on 27 semiconductors to which it gave under 1 eV, HSE06 missed the measured gap by 0.2 eV on average."}}, "run_times": {"this_property": ["HSE06 single point with band energies (12 atoms, 63 k-points, bands at 3 k-points): 49 s on 32 vCPUs (AMD EPYC).", "r²SCAN single point (12 atoms, 32 k-points): 3 s on one H100 GPU.", "r²SCAN single point (12 atoms, 126 k-points): 38 s on 4 vCPUs (Intel Xeon Gold 6455B).", "r²SCAN single point with band energies, 2 runs (12 atoms, 72 k-points): 3 s (bands at 8 k-points) and 4 s (bands at 249 k-points) on one H100 GPU.", "r²SCAN single point with band energies, 2 runs (12 atoms, 72 k-points): 70 s (bands at 15 k-points) and 71 s (bands at 32 k-points) on 4 vCPUs (Intel Xeon).", "r²SCAN+SOC single point with band energies (12 atoms, 60 k-points, with a search for the band edges over many further k-points): 1.9 min on 16 vCPUs (AMD EPYC).", "Together these used 69 vCPU-minutes and 10 s of an H100.", "Of these, the runs added for a study of the band edges with spin–orbit coupling (methods run: r²SCAN, r²SCAN+SOC) used 43 vCPU-minutes and 10 s of an H100.", "A calculation may also rest on runs that weren't added for it."]}}